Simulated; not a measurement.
{"material": "amorphous SiO₂/largely crystalline HfO₂ with an oxide layer of 75% Al and 25% W", "family": "dipole layers between amorphous silica and largely crystalline hafnia", "design": {"dopant": "W", "codopant": "Al", "share": 75}, "added_cations_1e14_per_cm2": {"Al": 5.44, "W": 1.81}, "method": "Learned potentials made this structure. NEP89 quenched the two films, and PET-MAD relaxed them, and then, with every mass set to 25 u, melted the middle of the stack at 5000 K, held it at 3200 K for 4.5 ps, cooled it to 1400 K in 9 ps and then to 100 K, and relaxed it. r²SCAN at 500 eV (PAW, Γ point, dipole correction) then relaxed it for up to 12 steps, towards 0.12 eV/Å. Atoms tagged 0 stayed where the potentials put them, and those tagged 2 moved as one body. The undoped stacks' and crystalline oxides' values were calculated beforehand in the DFT code, with the same PAW files. A threshold shift is the vacuum step of a blank, which is the same stack with a layer of HfO₂, less this stack's.", "check_against_measurements": "This method missed its check: for six elements, differences between mean shifts were 0.32 V off, where 0.25 was allowed and predicting no change gives 0.44. That supports a large change's direction, and not its size. The other quantities are unchecked. Measured with Al alone, in other stacks: +40 mV for each 10¹⁴/cm² (Suarez-Segovia et al., IEEE Electron Device Letters), and +0.12 V for 0.56 nm of its oxide (Zheng et al., IEEE Transactions on Electron Devices, 2022). No measured shift was compared for W.", "limits": "There is no silicon channel, gate metal or fixed charge, and the layer was put at the interface by hand. The potentials have no explicit long-range electrostatics. PET-MAD's energies favour large dipoles more than r²SCAN's do, so it probably exaggerates differences between layers. The slab's free faces can set its gap. The melt's height is fixed by an assumed volume for each oxide, which the added thickness mostly repeats.", "note": "This is one small glass. Its step scatters from glass to glass by 0.6 to 1.2 V, depending on the layer, so only the mean of many is a prediction. A state's shares are as the DFT code divides it among the atoms, and another division would give other shares.", "zero_of_the_shifts": "The blank only adds HfO₂ to HfO₂, which should shift nothing, yet its vacuum step lies 0.26 ± 0.05 V from that of the stack with no layer, for an unknown cause. So the zero of these shifts is unsure by about that much, and those from the blank were mostly more negative than the measured ones.", "threshold_shift_of_all_cells_V": {"mean": 0.065, "standard_error": 0.077, "cells": 125, "mean_from_the_stack_with_no_layer": 0.329}, "r2SCAN": {"vacuum_step_hafnia_less_silica_eV": -1.737, "slab_gap_eV": 2.31, "highest_filled_state_shares": {"Si": 0.0, "O": 0.95, "Hf": 0.04, "W": 0.0, "Al": 0.01}, "lowest_empty_state_shares": {"Si": 0.01, "O": 0.38, "Hf": 0.0, "W": 0.6, "Al": 0.01}, "threshold_shift_V": -0.665, "largest_force_left_eV_per_angstrom": 0.233, "dopants": {"Al": {"effective_coordination_number": 4.07, "oxygen_bond_angstrom": 1.801, "share_of_its_oxygens_on_Si": 0.35, "share_of_its_oxygens_on_Hf": 0.5}, "W": {"effective_coordination_number": 4.35, "oxygen_bond_angstrom": 1.833, "share_of_its_oxygens_on_Si": 0.33, "share_of_its_oxygens_on_Hf": 0.22}}, "Si_O_Si_bridges": 42, "oxygens_on_one_Si": 12, "O_O_bonds": 0}, "structure_from_the_learned_potentials": {"cell_angstrom": [10.5, 10.5, 29.0], "elements": "Si O O O O O Si Si Si O O Si O O O O Si O Si O O Si Si O O O Si O O Si O O Si Si O Si O Si O O Si Si Si O O O O O Si O O O O O O O O O Si O O O Si O Si O Si O O O Si O Hf Hf Hf O O O O O O O O O O O O Hf Hf Hf O O Hf Hf Hf O Hf Hf O Hf Hf O O O O O Hf O O O Hf Hf O Hf O O O Hf O Hf O O O O O O O O Hf O O O O O O Hf Hf Hf O Hf O O O O W Al O Al O O Al O W Al O O O O O O O O O O Al O Al", "tags": "11100010111010010101100000010100011110001100100101010010101101101001010122221122211221111112112221212121112211112111221221111222221221212221112211111111111111111111111", "positions_angstrom": [[9.575, 5.64, 11.305], [9.013, 5.205, 9.863], [3.99, 10.081, 9.822], [1.648, 9.165, 5.624], [3.771, 7.743, 5.246], [7.476, 1.032, 5.887], [2.48, 1.7, 11.936], [8.667, 5.42, 8.3], [6.038, 5.865, 14.441], [9.94, 1.636, 12.659], [5.38, 3.465, 11.47], [5.131, 8.196, 6.033], [9.675, 9.562, 11.972], [7.151, 5.95, 8.18], [3.136, 3.356, 7.189], [7.165, 8.833, 12.793], [9.757, 3.975, 6.278], [5.775, 4.67, 15.434], [4.71, 3.02, 7.161], [3.443, 2.078, 10.708], [1.863, 4.283, 9.385], [0.182, 9.459, 6.24], [2.316, 7.725, 5.942], [6.136, 0.165, 7.909], [9.752, 8.157, 5.903], [8.655, 4.036, 7.466], [6.038, 0.501, 6.35], [1.507, 0.45, 11.646], [9.465, 2.635, 5.473], [1.892, 4.615, 10.949], [4.958, 1.707, 6.223], [1.26, 6.576, 5.523], [10.224, 6.617, 6.088], [4.373, 8.726, 10.733], [1.482, 3.204, 11.904], [5.003, 2.399, 10.299], [2.874, 5.079, 16.157], [5.891, 5.716, 7.191], [1.317, 1.88, 8.491], [0.708, 3.971, 6.995], [5.606, 10.326, 9.428], [4.481, 4.483, 12.406], [0.189, 0.71, 8.65], [9.818, 6.382, 7.659], [5.174, 9.845, 14.469], [0.458, 9.828, 7.816], [9.933, 0.17, 5.524], [5.987, 1.114, 10.374], [9.016, 1.282, 6.24], [3.364, 5.072, 11.363], [6.062, 6.858, 6.017], [10.062, 0.647, 10.103], [9.345, 1.273, 7.861], [4.539, 5.926, 8.083], [3.637, 7.512, 9.936], [2.402, 7.455, 7.552], [8.922, 7.06, 11.707], [9.585, 5.311, 5.35], [10.376, 0.461, 11.66], [0.72, 5.674, 11.255], [4.741, 8.423, 7.604], [4.032, 8.546, 12.28], [8.724, 8.418, 12.543], [5.104, 2.772, 8.706], [6.749, 9.732, 14.088], [5.697, 9.625, 5.527], [1.774, 3.389, 8.06], [9.266, 4.519, 12.432], [5.662, 4.224, 6.592], [5.609, 5.558, 12.902], [3.788, 7.325, 8.359], [5.98, 8.92, 10.225], [4.511, 4.596, 23.314], [8.011, 9.849, 23.332], [6.261, 1.932, 22.217], [8.011, 0.817, 21.94], [10.358, 9.066, 16.284], [7.212, 8.834, 15.485], [6.262, 8.555, 23.701], [4.512, 3.344, 21.729], [8.015, 8.598, 21.747], [6.192, 2.112, 16.255], [5.135, 7.196, 14.796], [6.259, 5.744, 23.747], [6.258, 0.498, 23.753], [2.753, 2.374, 19.99], [6.186, 1.98, 20.052], [2.703, 1.136, 18.15], [6.498, 1.071, 18.112], [4.466, 8.461, 19.554], [8.286, 7.718, 17.54], [4.511, 0.816, 21.932], [4.513, 3.561, 16.458], [0.92, 3.664, 19.606], [4.51, 9.851, 23.329], [1.01, 0.818, 21.933], [1.011, 4.598, 23.32], [8.102, 3.758, 19.745], [4.513, 8.596, 21.746], [3.421, 0.448, 15.121], [8.009, 4.596, 23.318], [8.137, 10.437, 19.215], [2.761, 0.501, 23.75], [7.981, 2.482, 18.256], [4.598, 2.135, 18.168], [2.827, 7.426, 20.132], [2.762, 7.186, 22.226], [9.757, 3.304, 23.693], [9.737, 2.158, 20.126], [4.267, 7.438, 17.716], [4.752, 3.51, 19.691], [1.094, 8.41, 19.525], [9.764, 8.557, 23.703], [7.927, 8.498, 19.475], [1.69, 7.612, 17.669], [8.442, 0.718, 16.692], [8.012, 6.072, 21.934], [9.76, 1.935, 22.221], [6.092, 9.345, 18.276], [9.762, 7.188, 22.228], [2.763, 5.745, 23.747], [10.018, 6.48, 15.695], [0.462, 4.241, 14.429], [9.766, 7.704, 19.996], [1.979, 5.108, 18.922], [2.762, 3.305, 23.685], [1.006, 3.344, 21.735], [9.762, 0.5, 23.754], [2.761, 1.934, 22.216], [8.01, 3.345, 21.732], [2.937, 8.779, 15.137], [9.761, 5.745, 23.747], [1.012, 6.069, 21.933], [9.746, 4.764, 19.617], [1.011, 8.595, 21.746], [9.656, 1.08, 18.356], [1.011, 9.851, 23.328], [6.262, 7.187, 22.226], [6.26, 3.303, 23.686], [5.26, 8.692, 16.445], [6.264, 7.577, 20.133], [6.362, 4.654, 19.826], [4.512, 6.07, 21.929], [2.761, 8.557, 23.7], [9.038, 7.988, 15.892], [10.384, 3.268, 12.935], [3.122, 2.167, 16.103], [1.653, 8.831, 16.404], [3.187, 9.975, 19.239], [3.606, 4.013, 13.7], [2.294, 4.999, 14.515], [7.723, 5.99, 14.628], [9.124, 4.757, 15.142], [7.693, 1.685, 15.416], [8.92, 4.502, 16.792], [8.533, 3.11, 14.648], [7.454, 0.64, 14.06], [4.354, 4.704, 18.093], [4.49, 10.469, 16.827], [3.118, 1.361, 13.352], [2.404, 6.51, 13.727], [0.493, 10.139, 18.857], [9.252, 8.247, 14.053], [1.918, 0.056, 16.526], [2.964, 5.984, 17.736], [0.897, 2.256, 18.074], [3.597, 7.737, 13.789]]}, "structure_after_r2SCAN": {"cell_angstrom": [10.5, 10.5, 29.0], "elements": "Si O O O O O Si Si Si O O Si O O O O Si O Si O O Si Si O O O Si O O Si O O Si Si O Si O Si O O Si Si Si O O O O O Si O O O O O O O O O Si O O O Si O Si O Si O O O Si O Hf Hf Hf O O O O O O O O O O O O Hf Hf Hf O O Hf Hf Hf O Hf Hf O Hf Hf O O O O O Hf O O O Hf Hf O Hf O O O Hf O Hf O O O O O O O O Hf O O O O O O Hf Hf Hf O Hf O O O O W Al O Al O O Al O W Al O O O O O O O O O O Al O Al", "tags": "11100010111010010101100000010100011110001100100101010010101101101001010122221122211221111112112221212121112211112111221221111222221221212221112211111111111111111111111", "positions_angstrom": [[9.808, 5.587, 11.238], [9.116, 5.152, 9.844], [4.164, 10.157, 9.905], [1.648, 9.165, 5.624], [3.771, 7.743, 5.246], [7.476, 1.032, 5.887], [2.68, 1.759, 11.883], [8.667, 5.42, 8.3], [6.502, 5.929, 14.14], [10.416, 1.547, 12.689], [5.735, 3.612, 11.326], [5.131, 8.196, 6.033], [10.25, 9.441, 11.856], [7.151, 5.95, 8.18], [3.136, 3.356, 7.189], [7.684, 8.952, 12.681], [9.757, 3.975, 6.278], [6.348, 4.585, 14.957], [4.71, 3.02, 7.161], [3.754, 2.187, 10.802], [1.964, 4.261, 9.374], [0.182, 9.459, 6.24], [2.316, 7.725, 5.942], [6.136, 0.165, 7.909], [9.752, 8.157, 5.903], [8.655, 4.036, 7.466], [6.038, 0.501, 6.35], [1.819, 0.527, 11.308], [9.465, 2.635, 5.473], [2.098, 4.622, 10.923], [4.958, 1.707, 6.223], [1.26, 6.576, 5.523], [10.224, 6.617, 6.088], [4.558, 8.751, 10.711], [1.724, 3.242, 11.889], [5.262, 2.463, 10.281], [3.56, 5.06, 16.096], [5.891, 5.716, 7.191], [1.317, 1.88, 8.491], [0.708, 3.971, 6.995], [5.754, 10.372, 9.454], [4.772, 4.589, 12.238], [0.189, 0.71, 8.65], [9.818, 6.382, 7.659], [5.783, 10.019, 14.365], [0.458, 9.828, 7.816], [9.933, 0.17, 5.524], [6.235, 1.169, 10.341], [9.016, 1.282, 6.24], [3.586, 5.11, 11.237], [6.062, 6.858, 6.017], [10.082, 0.695, 10.119], [9.345, 1.273, 7.861], [4.539, 5.926, 8.083], [3.716, 7.591, 9.935], [2.402, 7.455, 7.552], [9.184, 7.031, 11.605], [9.585, 5.311, 5.35], [10.721, 0.447, 11.574], [0.94, 5.71, 11.174], [4.741, 8.423, 7.604], [4.368, 8.592, 12.282], [9.19, 8.4, 12.419], [5.104, 2.772, 8.706], [7.345, 9.872, 13.976], [5.697, 9.625, 5.527], [1.774, 3.389, 8.06], [9.602, 4.499, 12.428], [5.662, 4.224, 6.592], [5.838, 5.774, 12.659], [3.788, 7.325, 8.359], [6.148, 8.932, 10.165], [5.375, 4.721, 23.172], [8.875, 9.973, 23.19], [7.124, 2.056, 22.075], [8.875, 0.941, 21.798], [11.113, 9.066, 16.028], [7.837, 8.98, 15.375], [7.126, 8.679, 23.559], [5.376, 3.468, 21.587], [8.878, 8.722, 21.605], [7.018, 2.166, 16.177], [5.722, 7.26, 14.693], [7.122, 5.868, 23.605], [7.121, 0.622, 23.611], [3.595, 2.373, 19.885], [7.013, 2.12, 19.908], [3.549, 1.17, 18.03], [7.326, 1.204, 18.049], [5.3, 8.563, 19.436], [9.002, 7.887, 17.429], [5.375, 0.94, 21.79], [5.303, 3.582, 16.277], [1.81, 3.702, 19.481], [5.374, 9.975, 23.187], [1.874, 0.942, 21.791], [1.874, 4.722, 23.177], [8.983, 3.858, 19.578], [5.377, 8.72, 21.604], [3.958, 0.502, 14.976], [8.873, 4.72, 23.176], [8.919, 10.561, 19.066], [3.625, 0.625, 23.608], [8.856, 2.567, 18.098], [5.39, 2.243, 18.052], [3.69, 7.492, 20.008], [3.626, 7.311, 22.084], [10.621, 3.429, 23.55], [10.591, 2.255, 19.981], [5.044, 7.511, 17.62], [5.555, 3.695, 19.516], [1.955, 8.511, 19.427], [10.628, 8.681, 23.561], [8.794, 8.63, 19.387], [2.44, 7.629, 17.596], [9.343, 0.768, 16.509], [8.875, 6.196, 21.792], [10.624, 2.059, 22.079], [6.775, 9.533, 18.144], [10.626, 7.312, 22.085], [3.626, 5.869, 23.605], [10.499, 6.488, 15.606], [0.966, 4.362, 14.371], [10.599, 7.787, 19.891], [3.138, 5.034, 18.959], [3.626, 3.429, 23.543], [1.87, 3.469, 21.593], [10.626, 0.624, 23.612], [3.625, 2.058, 22.074], [8.874, 3.469, 21.59], [3.655, 8.809, 15.149], [10.624, 5.869, 23.605], [1.876, 6.194, 21.791], [10.658, 4.821, 19.316], [1.875, 8.719, 21.603], [10.501, 1.162, 18.179], [1.875, 9.976, 23.186], [7.125, 7.311, 22.084], [7.124, 3.427, 23.544], [5.877, 8.828, 16.323], [7.121, 7.707, 19.988], [7.225, 4.734, 19.682], [5.376, 6.194, 21.786], [3.625, 8.681, 23.557], [9.672, 8.129, 15.758], [10.667, 3.218, 13.075], [3.899, 2.217, 15.953], [2.362, 8.887, 16.376], [3.848, 9.979, 19.15], [3.987, 4.028, 13.538], [2.772, 4.995, 14.505], [8.182, 6.059, 14.236], [9.528, 4.942, 14.968], [8.497, 1.728, 15.304], [8.931, 4.71, 16.532], [9.36, 3.12, 14.538], [8.099, 0.748, 13.939], [5.362, 4.835, 17.815], [5.033, 10.534, 16.744], [3.186, 1.313, 13.326], [2.888, 6.55, 13.805], [1.177, 10.128, 18.676], [9.777, 8.2, 13.914], [2.546, 0.138, 16.436], [3.846, 6.004, 17.626], [1.759, 2.315, 17.951], [4.112, 7.722, 13.771]]}, "run_times": ["melt and quench of 2 cells with the learned potential PET-MAD, 64 runs (167 atoms): 2,477 to 5,431 s each on 4 vCPUs (AMD EPYC, Intel Xeon).", "r²SCAN relaxation, 128 runs (167 atoms): 90 to 1,024 s each on 16 vCPUs (AMD EPYC, Intel Xeon).", "HSE06 single point, 4 runs (167 atoms): 403 to 511 s each on 16 vCPUs (AMD EPYC)."]}